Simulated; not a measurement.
{"formula": "Sr3Cu4Ag2", "space_group": "C2/m", "property": "optical response and colour of a metal", "method": {"name": "r²SCAN", "program": "dft", "known_error": "In our tests on 21 metals, its reflectance near 633 nm missed the measured one by 4 percentage points in the median, but by 19 to 28 in copper, TiN and AuAl₂, and in an earlier test by 38 in VN."}, "notes": ["The spectrum is that of independent particles, without local fields or spin–orbit coupling. The free electrons' damping isn't calculated, but taken as 0.1 eV. The transitions between bands are smeared by 0.1 eV, and their lifetimes, which would smooth peaks and dips, are left out.", "A reflectance is a flat surface's at normal incidence, and the colour is that of its mirror reflection in daylight. They and ε are means over polarisations. The film is free-standing and has that mean ε, and the sunlight is AM1.5G. The sphere is far smaller than the wavelength, and a value for a range is a mean over photon energy.", "r²SCAN puts the filled d bands of Cu and Ag too high, so any transitions from them begin too low, in a true metal by some tenths of an eV.", "The lowest plasmon is taken as the first energy at which ε₁ rises through zero with an ε₂ under 2, or under 5 if that zero is sharp. The strongest peak of energy loss can lie far higher."], "values": {"unscreened_plasma_energy_of_free_electrons_eV": 4.93, "least_unscreened_plasma_energy_over_polarisations_eV": 4.02, "polarisation_of_plasmon_and_onset": "in the direction in which the crystal conducts best", "lowest_plasmon_eV": 6.8, "interband_onset_eV": null, "reflectance_percent": {"450 nm": 52, "550 nm": 57, "633 nm": 57, "650 nm": 57}, "permittivity_at_633_nm": {"ε1": -6.3, "ε2": 12}, "interband_ε2": {"0.5 eV": 41, "0.75 eV": 22, "1 eV": 9.7, "1.25 eV": 15, "1.5 eV": 15, "2 eV": 11, "3 eV": 6.5, "5 eV": 2.4}, "plasmonic_quality_−ε1/ε2_at_633_nm": 0.55, "colour_CIELAB": {"L*": 80, "a*": -2, "b*": 4, "C*": 5}, "sunlight_absorbed_by_an_opaque_piece_percent": 38, "daylight_through_a_10_nm_film_percent": 38, "width_of_hyperbolic_range_eV": 0.0, "absorption_of_a_small_sphere_in_water_um2_per_um3": {"400 to 700 nm": 27, "700 to 1350 nm": 9.3}, "mean_interband_ε2_from_800_to_2500_nm": 20}, "structure": {"cell": {"a": 11.398, "b": 4.39, "c": 8.739, "beta": 103.47}, "sites": [["Sr", "2a", 0, 0, 0], ["Sr", "4i", 0.3365, 0, 0.3305], ["Cu", "4i", 0.0542, 0, 0.3975], ["Cu", "4i", 0.2729, 0, 0.9536], ["Ag", "4i", 0.3846, 0, 0.7233]], "relaxed_in": "r²SCAN", "starting_structure": "a calculated one from the Alexandria database"}, "ground_state": {"method": "r²SCAN", "program": "dft", "energy_above_hull_meV_per_atom": 58, "magnetic_order": "none"}, "notes_on_the_results": {"notes": ["The free electrons' plasma energy is 4.93 eV (5.3 along b, 5.3 at 30° from c and 4.0 at 44° from a). The plasmon is given for light polarised in the direction in which the crystal conducts best. With the transitions between bands, the lowest plasmon lies at 6.80 eV, where that polarisation's ε₁ rises through zero and ε₂, with the free electrons' part, is 1.4.", "Up to 8 eV, the mean ε₂ of the transitions between bands has a local peak of 18 at 1.4 eV. For light polarised in the direction in which the crystal conducts best, the ε₂ of the transitions between bands is already over 1 at 0.3 eV, the lowest energy that is looked at, so no onset is given. A clear window, in which it stays under 1 just above the plasmon, is looked for only where the plasmon lies under 5 eV.", "At 633 nm, by axis, ε is −12 + 12i at 29° from c, −10 + 14i along b and 2.9 + 8.7i at 43° from a. Depending on the polarisation, the reflectance runs from 35 to 69%, a contrast of 34 points.", "Between 0.5 and 5 eV, a small sphere of it in water absorbs with its most prominent peak at 4.85 eV, where its cross-section for each volume is 150 μm² per μm³ and ε is −2.2 + 2.0i for the polarisation that absorbs most. The sphere's plasmon needs ε₁ near −3.5 and a small ε₂.", "From 1.53 eV to 2.38 eV, ε₁ is negative for one polarisation and positive for another, and that is the widest of several such stretches. But to count as hyperbolic it has to be larger in size than ε₂ in both, and no such range is 0.05 eV wide. Within that stretch it comes nearest at 1.68 eV, where ε is −12 + 18i at 29° from c and 3.0 + 6.8i at 42° from a."]}, "run_times": {"this_property": ["r²SCAN single point with independent-particle optics (9 atoms, 300 k-points, 149 bands, k·p interpolation between the k-points): 2.4 min on 4 vCPUs (AMD EPYC)."]}}